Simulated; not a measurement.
{"formula": "Mo2Sb2O11", "space_group": "R-3m", "property": "phonon spectrum", "method": {"name": "harmonic phonons by finite displacements in r²SCAN+rVV10", "program": "Our DFT code for the forces and phonopy 4.13 for the interpolation, with our own scripts for the force constants and sums", "known_error": "In our tests of r²SCAN, 11 of 136 crystals with a measured structure had an imaginary mode, and in 7 crystals whose lowest mode was at 20i to 73i cm⁻¹, VASP's lay within 9 cm⁻¹ of it."}, "notes": ["The force constants are from frozen waves at 4 distinct wavevectors, on a superlattice that is at least 11 Å across.", "The LO–TO splitting is from Born charges and ε∞ found by perturbation theory in our DFT code with r²SCAN.", "The zone's boundary is listed only where a wave doubles the cell.", "The dispersion's lines are in the reciprocal axes of the conventional cell, and run from Γ up to the wave that doubles the primitive cell. A point with * is interpolated, which is least sure for the lowest branches, and can make a real mode imaginary. At ζ = 0 the longitudinal modes have their shift for that direction.", "A negative frequency is an imaginary one.", "Wavevectors q are in the reciprocal axes of the conventional cell.", "The values leave out spin–orbit coupling.", "The remaining notes are on the crystal's structure and ground state.", "The gap in r²SCAN+rVV10 is typically 20 to 30% too narrow, by our tests."], "caution": "Some of these results are doubtful; see the notes after them.", "values": {"has_imaginary_modes": true, "most_imaginary_frequency_cm-1": -138, "most_imaginary_at": "Γ", "highest_frequency_cm-1": 1031, "optical_frequencies_at_gamma_cm-1": [-138, -114, -114, 83, 83, 146, 154, 161, 161, 176, 184, 184, 198, 198, 211, 238, 238, 273, 286, 296, 296, 334, 334, 336, 336, 360, 363, 363, 378, 378, 398, 770, 770, 811, 811, 874, 874, 922, 981, 1016, 1017, 1031], "frequencies_at_zone_boundary_cm-1": {"q = (0, 0, 3/2)": [-138, -117, -117, 31, 31, 40, 78, 78, 139, 146, 159, 159, 177, 180, 180, 206, 206, 216, 235, 235, 275, 296, 296, 325, 329, 329, 346, 346, 366, 366, 371, 371, 384, 398, 771, 771, 810, 810, 874, 874, 980, 1011, 1016, 1029, 1029], "q = (0, 1/2, 1)": [-123, 71, 78, 96, 116, 116, 118, 125, 129, 164, 168, 173, 194, 199, 210, 210, 216, 228, 241, 248, 249, 276, 289, 290, 295, 312, 314, 347, 348, 357, 365, 386, 389, 398, 774, 807, 861, 874, 875, 929, 929, 1001, 1008, 1023, 1027], "q = (1/2, 0, 1/2)": [-123, 65, 78, 90, 96, 122, 125, 129, 130, 165, 174, 177, 178, 207, 208, 213, 224, 231, 243, 250, 258, 266, 283, 288, 292, 308, 316, 343, 349, 357, 362, 378, 400, 408, 775, 806, 851, 872, 875, 927, 948, 1001, 1003, 1024, 1024]}, "dispersion_cm-1": {"(ζ, 0, 0)": {"ζ = 0": [-138, -114, -110, 0, 0, 0, 83, 83, 146, 154, 161, 162, 176, 184, 184, 198, 211, 216, 238, 273, 286, 293, 296, 296, 334, 336, 336, 343, 360, 363, 365, 378, 378, 398, 770, 793, 811, 811, 873, 922, 981, 1009, 1016, 1017, 1031], "ζ = 3/4*": [-124, -79, -46, 31, 56, 90, 93, 136, 146, 155, 161, 170, 182, 198, 202, 206, 209, 216, 221, 243, 266, 276, 298, 306, 319, 325, 331, 346, 354, 354, 368, 382, 388, 406, 774, 803, 809, 859, 873, 914, 963, 998, 1013, 1021, 1029], "ζ = 3/2": [-123, 71, 78, 96, 116, 116, 118, 125, 129, 164, 168, 173, 194, 199, 210, 210, 216, 228, 241, 248, 249, 276, 289, 290, 295, 312, 314, 347, 348, 357, 365, 386, 389, 398, 774, 807, 861, 874, 875, 929, 929, 1001, 1008, 1023, 1027]}, "(ζ, ζ, 0)": {"ζ = 0": [-138, -114, -110, 0, 0, 0, 83, 83, 146, 154, 161, 162, 176, 184, 184, 198, 211, 216, 238, 273, 286, 293, 296, 296, 334, 336, 336, 343, 360, 363, 365, 378, 378, 398, 770, 793, 811, 811, 873, 922, 981, 1009, 1016, 1017, 1031], "ζ = 1/3*": [47, 48, 55, 81, 92, 120, 135, 141, 142, 166, 169, 188, 192, 201, 209, 213, 221, 225, 226, 229, 257, 280, 280, 286, 296, 313, 332, 337, 338, 353, 373, 378, 383, 406, 801, 801, 849, 873, 874, 932, 939, 1004, 1004, 1017, 1022], "ζ = 1/2": [-123, 71, 78, 96, 116, 116, 118, 125, 129, 164, 168, 173, 194, 199, 210, 210, 216, 228, 241, 248, 249, 276, 289, 290, 295, 312, 314, 347, 348, 357, 365, 386, 389, 398, 774, 807, 861, 874, 875, 929, 929, 1001, 1008, 1023, 1027]}, "(0, 0, ζ)": {"ζ = 0": [-138, -114, -114, 0, 0, 0, 83, 83, 146, 154, 161, 161, 176, 184, 184, 198, 198, 211, 238, 238, 273, 296, 296, 325, 334, 334, 336, 336, 363, 363, 378, 378, 387, 398, 770, 770, 811, 811, 873, 873, 981, 1012, 1016, 1027, 1031], "ζ = 3/4*": [-138, -116, -116, 21, 21, 27, 81, 81, 146, 147, 159, 159, 177, 182, 182, 203, 203, 214, 236, 236, 274, 296, 296, 325, 329, 329, 343, 343, 363, 363, 376, 376, 386, 398, 770, 770, 811, 811, 874, 874, 981, 1011, 1016, 1028, 1031], "ζ = 3/2": [-138, -117, -117, 31, 31, 40, 78, 78, 139, 146, 159, 159, 177, 180, 180, 206, 206, 216, 235, 235, 275, 296, 296, 325, 329, 329, 346, 346, 366, 366, 371, 371, 384, 398, 771, 771, 810, 810, 874, 874, 980, 1011, 1016, 1029, 1029]}}, "density_of_states": {"bin_width_cm-1": 100, "percent_of_modes": [8, 18, 22, 21, 2, 0, 0, 3, 8, 5, 9], "percent_imaginary": 4.0}, "mean_frequency_cm-1": null, "zero_point_energy_meV_per_atom": null, "vibrational_entropy_J_per_K_mol_atoms": null, "isochoric_heat_capacity_J_per_K_mol_atoms": null}, "structure": {"cell": {"a": 5.604, "c": 24.797}, "sites": [["Mo", "6c", 0, 0, 0.3858], ["Sb", "6c", 0, 0, 0.1273], ["O", "6c", 0, 0, 0.3174], ["O", "9d", 0.5, 0, 0.5], ["O", "18h", 0.1592, 0.8408, 0.0756]], "relaxed_in": "r²SCAN+rVV10", "starting_structure": "a calculated one from the Open Quantum Materials Database"}, "ground_state": {"method": "r²SCAN+rVV10", "program": "our DFT code", "energy_above_hull_meV_per_atom": 69, "magnetic_order": "none"}, "notes_on_the_results": {"notes": ["There are imaginary modes at 4 of the 4 wavevectors that were calculated. The lowest calculated mode is 138i cm⁻¹ at Γ. It has 100% of its kinetic energy on O, and moves the atoms mostly perpendicular to c. O moves furthest. So the crystal would distort at 0 K, unless zero-point motion prevents it. Heat can make such a structure stable, which harmonic phonons can't show.", "The optical frequencies at Γ are without the shift of the longitudinal modes, which takes none above the highest.", "The sums over the modes don't count as values, since they need every mode to be real. With every imaginary mode, which is 4.0% of all, taken as a real one of the same size, the sums over the zone give a mean frequency of 396 cm⁻¹, a zero-point energy of 73.7 meV per atom, and at 298 K an entropy of 21.2 and a heat capacity of 18.3 J/(K·mol of atoms). The lowest gap in the spectrum runs from 409 to 770 cm⁻¹."]}, "run_times": {"this_property": ["Our DFT code, r²SCAN+rVV10 single point (15 atoms, 128 k-points): 14 s on 4 vCPUs (AMD EPYC).", "Our DFT code, r²SCAN+rVV10 single point, 49 runs: from 7 s (15 atoms, 128 k-points) to 33 s (30 atoms, 64 k-points) on 16 vCPUs, summing to 17 min.", "Our DFT code, r²SCAN DFPT permittivity and Born charges with their ground state (15 atoms, 108 k-points, further k-points of its own for the field's response): 16 s on 16 vCPUs (AMD EPYC).", "phonopy, phonon spectrum and thermal properties from given force constants (15 atoms): 5 s on 4 vCPUs (AMD EPYC).", "phonopy, phonon density of states from given force constants (15 atoms): 3 s on 4 vCPUs (AMD EPYC).", "phonopy, phonon dispersion from given force constants (15 atoms): 2 s on 4 vCPUs (AMD EPYC).", "Together these used 4.6 vCPU-hours."]}}